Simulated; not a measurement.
{"formula": "MnPd9Sb2", "space_group": "P4/mmm", "property": "electric field gradients and quadrupole couplings", "method": {"name": "r²SCAN", "program": "our DFT code", "known_error": "In our tests on 74 crystals, none a known magnet or with a U, 83 quadrupole couplings lay typically 10% from the measured ones, but small ones can be far off, and in four salts with nearly degenerate d orbitals Fe's Mössbauer splittings were mostly 1.6 to 3 times too large."}, "notes": ["The gradients are for atoms at rest. Vzz is the tensor's principal value of largest size. A coupling is the size of eQVzz/h, for the isotope's tabulated quadrupole moment Q (Stone, IAEA, INDC(NDS)-0833, 2021). A site's number counts its element's sites in the structure's order.", "Spin–orbit coupling is left out, which can move the gradients at and beside Sb. In our tests it moved some heavy elements' by next to nothing, and Bi's in Bi₂Se₃ by over half.", "The gradients are those of the magnetic state, whose order, uneven filling of the orbitals or slight distortion can give a site a gradient or an asymmetry that the structure's symmetry forbids. Where it makes a site's atoms differ, the largest is given. An NQR line leaves out the hyperfine field of that order, which would split it.", "The remaining notes are on the crystal's structure and ground state.", "r²SCAN can give a metal moments that are too large, or that the real one lacks, and can choose the wrong order."], "caution": "Some of these results are doubtful; see the notes after them.", "structure": {"cell": {"a": 3.984, "c": 11.929}, "sites": [["Mn", "1a", 0, 0, 0], ["Pd", "1c", 0.5, 0.5, 0], ["Pd", "2e", 0, 0.5, 0.5], ["Pd", "2h", 0.5, 0.5, 0.3346], ["Pd", "4i", 0, 0.5, 0.1623], ["Sb", "2g", 0, 0, 0.3234]], "relaxed_in": "r²SCAN", "starting_structure": "a calculated one from the Alexandria database"}, "values": {"sites": {"Mn": {"Vzz_1e21_V_per_m2": 0.82, "asymmetry": 0.0, "isotope": "55Mn", "quadrupole_coupling_size_MHz": 6.56, "highest_NQR_line_MHz": 1.97}, "Pd1": {"Vzz_1e21_V_per_m2": -3.01, "asymmetry": 0.0, "isotope": "105Pd", "quadrupole_coupling_size_MHz": 48.1, "highest_NQR_line_MHz": 14.4}, "Pd2": {"Vzz_1e21_V_per_m2": -8.95, "asymmetry": 0.06, "isotope": "105Pd", "quadrupole_coupling_size_MHz": 143, "highest_NQR_line_MHz": 42.8}, "Pd3": {"Vzz_1e21_V_per_m2": -9.55, "asymmetry": 0.0, "isotope": "105Pd", "quadrupole_coupling_size_MHz": 152, "highest_NQR_line_MHz": 45.7}, "Pd4": {"Vzz_1e21_V_per_m2": -6.45, "asymmetry": 0.2, "isotope": "105Pd", "quadrupole_coupling_size_MHz": 103, "highest_NQR_line_MHz": 30.6}, "Sb": {"Vzz_1e21_V_per_m2": 0.37, "asymmetry": 0.0, "Vzz_axis": "along c", "isotope": "121Sb", "quadrupole_coupling_size_MHz": 4.8, "highest_NQR_line_MHz": 1.44}}}, "ground_state": {"method": "r²SCAN", "program": "our DFT code", "energy_above_hull_meV_per_atom": 17, "magnetic_order": "antiferromagnetic", "kind_of_order_is_decided_in_this_method": false}, "notes_on_the_results": {"notes": ["At Sb, a coarser mesh of k-points changes the gradient by 11%.", "By Löwdin's projections, Sb's p orbital along the axis of Vzz holds 1.04 electrons, and the two across it 1.03 each on average. These counts move charge from anions to cations, so they compare only between sites with like neighbours, and to about 0.03 electron. In our tests an imbalance of under 0.2 electron followed the gradient poorly.", "The gradient at Pd1, Pd2, Pd3 and Pd4 is what is left of large parts that cancel. In our repeats of gradients over 0.3 × 10²¹ V/m² that passed our other checks, our DFT code's and VASP's sizes differed by over a quarter at 3 of 36 sites of Pd and 12 of 55 of Pt.", "At Mn, Pd1, Pd2, Pd3 and Pd4, a coarser mesh of k-points may change the gradient by up to a quarter, or by 0.04 × 10²¹ V/m² where it is small.", "The remaining notes are on the crystal's structure and ground state.", "The magnetic order is undecided, since the lowest states are too close to rank with confidence."]}, "run_times": {"this_property": ["Our DFT code, r²SCAN single point with electric field gradients, 2 runs (24 atoms, spin-polarised): 69 s (324 k-points) and 1.8 min (512 k-points) on 16 vCPUs (Intel Xeon).", "Our DFT code, r²SCAN single point (24 atoms, 324 k-points, spin-polarised): 98 s on 16 vCPUs (Intel Xeon).", "Together these used 73 vCPU-minutes."]}}